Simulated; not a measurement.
{"formula": "ZnGaAlTeSe3", "space_group": "P1", "property": "dielectric response", "method": {"name": "r²SCAN perturbation theory for the field, and r²SCAN+rVV10 finite displacements for the vibrations, at 0 K", "program": "dft", "known_error": "In our tests against measurements, in r²SCAN, electronic permittivities of main-group and closed-shell compounds were typically 4% too high (65 crystals), and static ones under 20 were 4% off (85, mostly measured at room temperature)."}, "notes": ["The indices and the reflectance, at normal incidence, hold well below the gap and above the vibrations, and the polarisability is by Clausius and Mossotti's relation. A single permittivity is a mean over directions, and the single index and the reflectance follow from the mean electronic permittivity. The principal indices are listed lowest first, and the birefringence is their spread.", "Tensors have x along a and y in the plane of a and b, and a Born tensor is that of the atom at its site's listed position, with a row for each direction of the field. An element's sites are numbered in the structure's order.", "The listed frequencies are harmonic, at Γ and transverse, with each degenerate set given once. Stability away from Γ wasn't calculated.", "The static permittivity is for a cell that keeps its shape, so it leaves out any part from a piezoelectric strain.", "The values leave out spin–orbit coupling.", "The remaining notes are on the crystal's structure and ground state.", "The gap in r²SCAN+rVV10 is typically 20 to 30% too narrow, by our tests.", "With spin–orbit coupling a gap in r²SCAN+rVV10 is usually too narrow, so it needn't be nearer the real one than the gap without."], "structure": {"cell": {"a": 5.646, "b": 5.669, "c": 6.771, "alpha": 113.42, "beta": 113.74, "gamma": 91.04}, "sites": [["Zn", "1a", 0, 0, 0], ["Ga", "1a", 0.2261, 0.7413, 0.4876], ["Al", "1a", 0.4832, 0.518, 0.0021], ["Te", "1a", 0.6199, 0.1418, 0.7199], ["Se", "1a", 0.1025, 0.6117, 0.7395], ["Se", "1a", 0.3775, 0.3831, 0.257], ["Se", "1a", 0.8571, 0.8846, 0.2559]], "relaxed_in": "r²SCAN+rVV10", "starting_structure": "a calculated one from the Open Quantum Materials Database"}, "values": {"static_permittivity": 9.48, "electronic_permittivity": 6.73, "ionic_permittivity": 2.75, "refractive_index": 2.6, "principal_refractive_indices": [2.569, 2.594, 2.622], "birefringence": 0.053, "reflectance_below_the_gap": 0.197, "electronic_polarisability_Å3_per_formula_unit": 27.9, "static_permittivity_tensor": [[9.27, 0.02, 0], [0.02, 9.31, 0.12], [0, 0.12, 9.87]], "electronic_permittivity_tensor": [[6.69, 0.09, -0.07], [0.09, 6.69, -0.03], [-0.07, -0.03, 6.83]], "born_charges_e": [{"site": "Zn", "mean": 2.05, "tensor": [[2.11, -0.35, 0], [0.34, 2.19, 0], [0.05, -0.02, 1.86]]}, {"site": "Ga", "mean": 2.6, "tensor": [[2.39, -0.03, 0], [0.03, 2.39, -0.01], [0.02, 0.03, 3.0]]}, {"site": "Al", "mean": 2.49, "tensor": [[2.58, 0.63, -0.02], [-0.67, 2.49, 0.01], [-0.02, 0.09, 2.39]]}, {"site": "Te", "mean": -1.37, "tensor": [[-1.26, 0.36, -0.34], [0.49, -1.46, -0.48], [-0.26, -0.34, -1.4]]}, {"site": "Se1", "mean": -1.95, "tensor": [[-1.87, 0.3, 0.47], [0.43, -2.02, 0.67], [0.23, 0.38, -1.95]]}, {"site": "Se2", "mean": -1.9, "tensor": [[-1.93, -0.47, 0.44], [-0.3, -1.83, -0.37], [0.43, -0.41, -1.94]]}, {"site": "Se3", "mean": -1.92, "tensor": [[-2.02, -0.44, -0.54], [-0.33, -1.77, 0.18], [-0.46, 0.27, -1.97]]}], "infrared_active_frequencies_cm-1": [74, 79, 96, 102, 111, 118, 134, 171, 187, 191, 194, 212, 218, 239, 240, 325, 342, 361], "permittivity_that_each_adds": [0.05, 0.1, 0.0, 0.01, 0.04, 0.27, 0.03, 0.06, 0.24, 0.08, 0.22, 0.29, 0.19, 0.23, 0.22, 0.27, 0.26, 0.19], "other_optical_frequencies_cm-1": [], "highest_polar_longitudinal_frequency_cm-1": 378}, "ground_state": {"method": "r²SCAN+rVV10", "program": "dft", "energy_above_hull_meV_per_atom": 29, "magnetic_order": "none"}, "notes_on_the_results": {"notes": ["Of the 2.75 that the ions add to the mean permittivity, 0.29 comes from the vibration at 212 cm⁻¹ (kinetic energy 54% Se and 37% Zn), 0.27 from that at 325 cm⁻¹ (85% Al) and 0.27 from that at 118 cm⁻¹ (59% Se, 24% Ga and 13% Te). The lowest vibration that adds 0.1 or more is at 79 cm⁻¹ (46% Se, 25% Zn, 16% Te and 12% Ga), and adds 0.10. The polar vibrations' mean frequency, weighted by what each adds and taken over inverse squares, is 180 cm⁻¹. That leaves out those under 79 cm⁻¹, which together add only 0.05.", "The lowest optical vibration's kinetic energy is 35% Se, 28% Zn and 27% Te, and the highest one's 82% Al and 15% Se."]}, "run_times": {"this_property": ["r²SCAN+rVV10 finite-difference Γ-point phonons with their ground state (7 atoms, 100 k-points): 4.1 min on 16 vCPUs (Intel Xeon).", "r²SCAN DFPT permittivity and Born charges with their ground state (7 atoms, 100 k-points, further k-points of its own for the field's response): 60 s on 16 vCPUs (AMD EPYC).", "Together these used 81 vCPU-minutes."]}}